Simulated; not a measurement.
{"formula": "Ra2SrS3", "space_group": "P-3m1", "property": "relaxed structure and formation energy", "method": {"name": "r²SCAN+rVV10", "program": "dft", "known_error": "On compounds with a large volume per atom in our tests, it missed measured formation enthalpies by 0.06 eV per atom and volumes by 1.7% on average."}, "notes": ["A learned potential took the relaxation's first steps, and DFT finished it. No distortion of lower symmetry was looked for, except any that an order of spins or orbitals brings, so the crystal may be unstable against one.", "The values with spin–orbit coupling rest on a further run, with no atom moved. All the others leave it out.", "The hull is built from a list of measured and predicted phases of these elements, in the same method. Most of those were relaxed by a learned potential and then loosely by DFT, which in a few left the potential's cell as it was.", "A label such as S1 counts that element's sites, in the structure's order.", "The formation energy is relative to bcc Ra, fcc Sr (ferromagnetic in r²SCAN+rVV10, unlike the real metal; the moments lower that metal by about 8 meV per Sr atom) and orthorhombic S₈.", "Our list of phases has no other structure of this formula, so none was compared.", "Nearly all the compounds of Ra from which the hull is built are copies of like elements' compounds, so a missing competing phase is likelier than usual.", "Radium has no stable isotope, so this crystal is radioactive.", "The gap in r²SCAN+rVV10 is typically 20 to 30% too narrow, by our tests."], "values": {"formation_energy_eV_per_atom": -2.33, "energy_above_hull_meV_per_atom": 26, "cohesive_energy_eV_per_atom": 4.75, "band_gap_eV": 2.65, "gap_is_direct": false, "least_direct_gap_eV": 2.79, "density_g_per_cm3": 5.38, "volume_Å3_per_atom": 32.72, "magnetic_order": "none", "formation_energy_with_spin_orbit_eV_per_atom": -2.33, "band_gap_with_spin_orbit_eV": 2.6, "least_direct_gap_with_spin_orbit_eV": 2.67, "dimensions_of_bonding": 3, "is_polar": false, "nearest_neighbours_Å": {"Sr–S": 3.08, "Ra–S": 3.26}, "neighbours": {"Ra": "6 S at 3.26 Å [RaS₆ octahedron]", "Sr": "6 S at 3.08 Å [SrS₆ octahedron, angles 86 to 94°]", "S1": "6 Ra at 3.26 Å", "S2": "3 Sr at 3.08 Å and 3 Ra at 3.26 Å"}, "lowest_mixture_of_other_formulas": [{"formula": "RaS", "space_group": "Fm-3m", "share_of_atoms": 0.667, "formation_energy_eV_per_atom": -2.289, "structure_is_by_analogy": true}, {"formula": "SrS", "space_group": "Fm-3m", "share_of_atoms": 0.333, "formation_energy_eV_per_atom": -2.489, "structure_is_from": "the Materials Project"}], "energy_above_that_mixture_meV_per_atom": 26}, "structure": {"cell": {"a": 4.511, "c": 11.139}, "sites": [["Ra", "2d", "1/3", "2/3", 0.3241], ["Sr", "1a", 0, 0, 0], ["S", "1b", 0, 0, 0.5], ["S", "2d", "1/3", "2/3", 0.8519]], "relaxed_in": "r²SCAN+rVV10", "before_relaxation": {"source": "a guess, made by putting other elements into another crystal's structure, with its cell estimated from like compounds, by learned potentials and a fit to DFT's volumes", "space_group": "P-3m1", "cell": {"a": 4.508, "c": 11.065}, "sites": [["Ra", "2d", "1/3", "2/3", 0.3227], ["Sr", "1a", 0, 0, 0], ["S", "1b", 0, 0, 0.5], ["S", "2d", "1/3", "2/3", 0.8533]]}}, "notes_on_the_results": {"notes": ["Through its 6 S, Ra shares edges with 9 Ra and 3 Sr, and corners with 3 Ra (Ra–S–Ra 180°) and 3 Sr. Through its 6 S, Sr shares edges with 6 Ra and 6 Sr, and corners with 6 Ra.", "The relaxed crystal is itself among the listed phases, one built by analogy with a form of Ba₂SrS₃.", "No moments survive from a start with parallel spins.", "The band gap is indirect, from Γ to M. The least direct gap lies at M."]}, "run_times": {"relaxation_and_ground_state": ["The learned potential PET-MAD, first guess at the structure, which DFT may not use (6 atoms): 12 s on 4 vCPUs (AMD EPYC).", "r²SCAN+rVV10 single point, 3 runs (6 atoms): from 14 s (36 k-points) to 23 s (50 k-points, spin-polarised) on 4 vCPUs (Intel Xeon), summing to 54 s.", "r²SCAN+rVV10 relaxation (6 atoms, 50 k-points, 5 steps): 57 s on 4 vCPUs (Intel Xeon).", "r²SCAN+rVV10 single point with band energies, 3 runs (6 atoms, 50 k-points): from 16 s (bands at 20 k-points) to 25 s (bands at 52 k-points) on 4 vCPUs (Intel Xeon), summing to 57 s.", "r²SCAN+rVV10+SOC single point with band energies (6 atoms, 36 k-points, bands at 8 k-points): 51 s on 4 vCPUs (Intel Xeon).", "Together these used 15 vCPU-minutes."]}}